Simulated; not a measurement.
{"formula": "Bi14Mo5O36", "space_group": "C2", "property": "point defect", "of": {"defect": "Bi on Mo's site", "site": ["Mo", "4c", 0.1611, 0.5157, 0.9007]}, "method": {"name": "r²SCAN supercell at one k-point, searched from several starting structures in PBEsol, relaxed in VASP, given its energies by single points in our DFT code, corrected for its size, and set against HSE06's band edges", "program": "VASP 6.6.1 for the supercells' structures, with our DFT code for their energies, our DFT code for the band edges and the permittivity, and pydefect 0.10.1 for the correction", "known_error": "This sort of defect wasn't checked systematically, but donors' levels deeper than 0.1 eV were 0.4 eV from measured ones on average, and anion vacancies' 0.6 eV; formation energies were 0.5 eV off for Schottky and Frenkel pairs, nearly all in halides, and a like calculation of neutral oxygen vacancies was 0.8 eV off. All those tests but the oxygen vacancies' had VASP's energies for the supercells, and not our DFT code's. The cells weren't relaxed again in our DFT code, which would usually change the energies only slightly."}, "notes": ["Charges from +1 to −1 were calculated, in a supercell of 110 atoms whose images lie 10.4 Å apart. There, at one mean-value k-point, away from Γ, VASP relaxed nine defect structures with PBEsol, and then, with r²SCAN, the best at each charge that the defect held. A relaxation stops, often at its first step in the second functional, once it is predicted to gain under 4 meV more in the first or 8 meV in the second, and that gain is counted. One that runs out of steps may have up to 50 meV left. The size correction (after Kumagai and Oba) uses a static permittivity of 28 to 43 by axis. Of three sites it is on the one that is lowest at a charge of −1, by 0.14 and 0.17 eV in PBEsol. Its other charges were started only there, and on another site its levels may differ."], "caution": "Some of these results are doubtful; see the notes after them.", "values": {"host_band_gap_eV": 3.64, "stable_charges": null, "transition_levels": [{"charges": "0/-1", "above_valence_band_eV": null, "below_conduction_band_eV": null}], "formation_energy_with_fermi_level_at_valence_band_top_eV": {"0": null, "-1": 3.31}, "formation_energy_with_fermi_level_in_mid_gap_eV": 1.49, "growth_for_these_energies": {"favours_the_defect": "most", "chemical_potentials_from_elements_at_0_K_eV": {"Bi": -1.63, "Mo": -5.85}, "in_equilibrium_with": ["O₂ gas at 1000 K and 1 bar", "solid Bi₁₀Mo₃O₂₄ from the Materials Project"]}, "opposite_growth": {"chemical_potentials_from_elements_at_0_K_eV": {"Bi": 0.0, "Mo": -2.6}, "in_equilibrium_with": ["elemental Bi", "solid Bi₂MoO₆ from the Materials Project"], "adds_to_formation_energy_eV": 1.63}}, "structure": {"cell": {"a": 34.482, "b": 5.665, "c": 8.664, "beta": 99.48}, "sites": [["Bi", "4c", 0.0263, 0, 0.327], ["Bi", "4c", 0.0518, 0.5, 0.6067], ["Bi", "4c", 0.1049, 0.4772, 0.2676], ["Bi", "4c", 0.1301, 0.9735, 0.557], ["Bi", "4c", 0.1805, 0.0077, 0.2252], ["Bi", "4c", 0.2101, 0.5616, 0.5322], ["Bi", "4c", 0.2414, 0.0032, 0.8111], ["Mo", "2a", 0, 0.4906, 0], ["Mo", "4c", 0.0813, 0.9862, 0.94], ["Mo", "4c", 0.1611, 0.5157, 0.9007], ["O", "2b", 0, 0.2136, 0.5], ["O", "2b", 0, 0.7106, 0.5], ["O", "4c", 0.0137, 0.3199, 0.8451], ["O", "4c", 0.0393, 0.6707, 0.0896], ["O", "4c", 0.0451, 0.8552, 0.7942], ["O", "4c", 0.0683, 0.1389, 0.1049], ["O", "4c", 0.0733, 0.2666, 0.4287], ["O", "4c", 0.0764, 0.7555, 0.4466], ["O", "4c", 0.1052, 0.1895, 0.8351], ["O", "4c", 0.1181, 0.7768, 0.0165], ["O", "4c", 0.1282, 0.6139, 0.7291], ["O", "4c", 0.1497, 0.2128, 0.3777], ["O", "4c", 0.1525, 0.7272, 0.3924], ["O", "4c", 0.1559, 0.3711, 0.0839], ["O", "4c", 0.1918, 0.3157, 0.819], ["O", "4c", 0.195, 0.7467, 0.9577], ["O", "4c", 0.198, 0.9095, 0.6251], ["O", "4c", 0.2317, 0.7313, 0.3422], ["O", "4c", 0.2329, 0.2142, 0.3064]], "relaxed_in": "r²SCAN", "starting_structure": "a calculated one from the Materials Project"}, "ground_state": {"method": "r²SCAN", "program": "our DFT code", "energy_above_hull_meV_per_atom": 1, "magnetic_order": "none"}, "notes_on_the_results": {"notes": ["Aligned by the mean electrostatic potential, HSE06's valence-band top lies 0.49 eV below r²SCAN's, and its conduction-band bottom 0.30 eV above r²SCAN's, whose gap is 2.84 eV with the supercell's settings. These values leave out spin–orbit coupling, which narrows the ground state's gap by 0.10 eV. Unless it is said below, a deep level stays put while those edges move, so its depth changes by that edge's shift.", "The formation energies and levels are from single points in our DFT code with r²SCAN, at the same k-point, on the structures that VASP relaxed: the perfect cell's and the defect's at charges of +1, 0 and −1. The elements' energies are our DFT code's too, as the chemical potentials are. The structures, the spins, the orbitals that decide which states count and the trapped hole's binding are VASP's. So are r²SCAN's own gap and band edges above.", "The level (0/−1) isn't settled: at a charge of 0, the search for a trapped hole found only one that has at most a quarter of its orbital on any one atom, and whose depth this method can't give. Such a carrier can still be a small polaron that one atom shares with its neighbours. By r²SCAN or r²SCAN+rVV10, with the self-interaction taken out, most that we examined had over two thirds of their orbital on seven atoms.", "At a charge of −1, it has 6 O at 2.04 to 2.37 Å, where Mo had 5 O at 1.77 to 2.43 Å. At a charge of +1, it has 6 O at 2.06 to 2.31 Å, where Mo had 5 O at 1.77 to 2.43 Å, and 2 O atoms have moved 0.7 to 0.8 Å off their sites.", "These energies put the crystal 1 meV per atom above its competing phases of other formulas, which is within the functional's error, so it is taken as level with them, which narrows the chemical potentials' range or fixes them.", "These further numbers aren't settled. A state at a charge of 0 isn't counted, since a carrier might trap itself more deeply. If it is counted, then by r²SCAN's own states, at +1, 0 and −1, the metastable (0/−1) lies 0.25 eV above the valence-band top. A carrier in a wide orbital is counted from its band edge there, and moves with it from r²SCAN to HSE06. The energy of a hole in a wide orbital depends on the cell. At its one k-point, the perfect crystal's highest filled level lies 0.00 eV below the valence-band top. At a charge of 0 the search for a trapped hole found one that is bound by 0.71 eV, but only 22% of it lies on its leading atom. The distortion that traps the hole costs 0.72 eV, so that its light would peak at 2.21 eV.", "At a charge of +1, but for the move of the valence-band top to HSE06's, holes are bound hardly more deeply than in the perfect crystal, if at all, and may lie on the host. So that charge isn't counted. Whether a charge more positive than 0 is stable isn't known, since that turns on an energy that this method can't give.", "These numbers aren't settled, and are only for information. The charges that came out stable are +1 and −1. With the Fermi level at the valence-band top, the formation energy came out at 1.60 eV at a charge of +1 and 3.24 eV or less at 0. A bound isn't a run's energy, but that of the next charge with a weakly bound carrier added. Counted from the valence-band top, the runs put the level (+1/−1) at 0.85 eV.", "O₂ is taken as no richer than at 1000 K and 1 bar, and all else is at 0 K. With the Fermi level less than 0.33 eV below the conduction-band bottom its energy is below zero, so it would form until it had pushed the Fermi level back.", "This Bi has no valence electron left to give once the defect's charge is −1, so at +1 the further holes are on the host's atoms, some of which may have formed a new bond. Only the nearest neighbours are listed, so longer bonds may be left out. In such a compound of Bi and Mo, HSE06's gap may be too wide as well as too narrow, and the levels' depths err with it. The edges' error also passes into the formation energies of charged states, and of those with a shallow or localised carrier.", "The remaining notes are on the crystal's structure and ground state.", "Without spin–orbit coupling, a wide gap in r²SCAN of an oxide of Bi is typically within about 10% of the measured edge of absorption."]}, "run_times": {"this_property": ["Our DFT code, r²SCAN single point (55 atoms, 60 k-points): 52 s on 16 vCPUs (AMD EPYC).", "Our DFT code, r²SCAN single point, 4 runs (110 atoms, 1 k-point): from 61 s to 2.5 min (charged cell) on 4 vCPUs (Intel Xeon), summing to 7.2 min.", "Our DFT code, HSE06 single point with band energies (55 atoms, 15 k-points, bands at 6 k-points): 11 min on 32 vCPUs (AMD EPYC).", "Our DFT code, r²SCAN single point with band energies (55 atoms, 25 k-points, bands at 4 k-points): 28 s on 16 vCPUs (AMD EPYC).", "Our DFT code, r²SCAN DFPT Γ-point phonons, permittivity and Born charges with their ground state (55 atoms, 25 k-points, further k-points of its own for the field's response): 16 min on 16 vCPUs (AMD EPYC).", "pydefect, finite-size charge corrections, 18 runs: 2 to 6 s each on 4 vCPUs (AMD EPYC), summing to 59 s.", "Its runs, timed or not, include those on the perfect crystal, and any on an element, but not those behind its hull of competing phases."]}}